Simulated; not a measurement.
{"formula": "C16H18Cl2O2Sn", "space_group": "P-1", "property": "effective masses", "method": {"name": "r²SCAN+rVV10 without spin–orbit coupling or phonons, as the bare bands' conductivity masses, averaged over each edge's carriers at 300 K", "program": "The DFT code and BoltzTraP2 26.3.1"}, "notes": ["A carrier's mass is the harmonic mean over directions.", "The distance to the next band is the least at one k-point, among the states within 0.1 eV of the edge.", "A density-of-states mass gives the effective density of states at 300 K, and can lie under the conductivity mass where a band isn't parabolic.", "Coordinates of k are in the reciprocal axes of the conventional cell.", "The remaining notes are on the crystal's structure and ground state.", "In a crystal of molecules, the gap in r²SCAN+rVV10 was typically 35 to 45% narrower than by G₀W₀ in our tests."], "structure": {"cell": {"a": 7.285, "b": 8.446, "c": 13.69, "alpha": 91.52, "beta": 83.14, "gamma": 82.02}, "sites": [["Sn", "2i", 0.2474, 0.2561, 0.2428], ["H", "2i", -0.0318, 0.1736, 0.9128], ["H", "2i", 0.0761, 0.8811, 0.9015], ["H", "2i", 0.1614, 0.1312, 0.703], ["H", "2i", 0.1605, 0.8817, 0.3997], ["H", "2i", 0.1836, 0.4212, 0.69], ["H", "2i", 0.1944, 0.3634, 0.9008], ["H", "2i", 0.21, 0.9639, 0.1671], ["H", "2i", 0.2329, 0.9508, 0.5559], ["H", "2i", 0.2289, 0.6383, 0.8311], ["H", "2i", 0.2541, 0.1018, 0.0736], ["H", "2i", 0.2899, 0.5256, 0.5289], ["H", "2i", 0.2427, 0.6471, 0.9609], ["H", "2i", 0.347, 0.8337, 0.3011], ["H", "2i", 0.3722, 0.4849, 0.3503], ["H", "2i", 0.3951, 0.8162, 0.4248], ["H", "2i", 0.4165, 0.5207, 0.8813], ["H", "2i", 0.463, 0.7371, 0.1252], ["H", "2i", 0.4605, 0.691, 0.6723], ["C", "2i", 0.1164, 0.1291, 0.9022], ["C", "2i", 0.176, 0.9648, 0.896], ["C", "2i", 0.2065, 0.1788, 0.6327], ["C", "2i", 0.2207, 0.3404, 0.6257], ["C", "2i", 0.2486, 0.0756, 0.5496], ["C", "2i", 0.2446, 0.2365, 0.8949], ["C", "2i", 0.2807, 0.399, 0.535], ["C", "2i", 0.309, 0.1356, 0.46], ["C", "2i", 0.2993, 0.0512, 0.141], ["C", "2i", 0.3087, 0.8839, 0.3759], ["C", "2i", 0.3288, 0.2978, 0.4511], ["C", "2i", 0.3229, 0.6334, 0.8877], ["C", "2i", 0.3928, 0.3548, 0.3528], ["C", "2i", 0.3662, 0.9108, 0.8826], ["C", "2i", 0.4351, 0.18, 0.8803], ["C", "2i", 0.5008, 0.9835, 0.1262], ["O", "2i", 0.3478, 0.0455, 0.3731], ["O", "2i", 0.4431, 0.7531, 0.8752], ["Cl", "2i", 0.0605, 0.7634, 0.676], ["Cl", "2i", 0.1583, 0.4819, 0.145]], "relaxed_in": "r²SCAN+rVV10", "starting_structure": "a measured one from the Crystallography Open Database"}, "values": {"electron_mass_mₑ": 3.8, "electron_masses_by_direction_mₑ": {"at 23° from the normal to the bc plane": 2.6, "at 11° from [101]": 3.1, "at 18° from b": 12}, "electron_density_of_states_mass_mₑ": 3.5, "effective_density_of_conduction_states_at_300_K_per_cm3": 1.6e+20, "conduction_bottom_at": "zone-boundary point k = (0, 0.5, −0.5)", "distance_to_the_next_conduction_band_eV": 0.0, "hole_mass_mₑ": 12, "hole_masses_by_direction_mₑ": {"at 7° from the normal to the ab plane": 6.1, "at 8° from the normal to the ac plane": 18, "at 7° from a": 30}, "hole_density_of_states_mass_mₑ": 7.0, "effective_density_of_valence_states_at_300_K_per_cm3": 4.6e+20, "valence_top_at": "zone-boundary point k = (0.5, 0, 0)", "distance_to_the_next_valence_band_eV": 0.05}, "ground_state": {"method": "r²SCAN+rVV10", "program": "dft", "energy_above_hull_meV_per_atom": 177, "magnetic_order": "none"}, "notes_on_the_results": {"notes": ["The remaining notes are on the crystal's structure and ground state.", "Its volume ends 6% smaller than in the measured structure from which it began. The calculation leaves out thermal and zero-point expansion."], "on_the_method": {"known_error": "We have no test on crystals of molecules or on bands as narrow as its electrons' and holes', whose masses depend strongly on the functional, and whose real carriers often hop as small polarons."}}, "run_times": {"this_property": ["r²SCAN+rVV10 single point with band energies, 5 runs (78 atoms, 18 k-points): from 45 s (bands at 286 k-points) to 2.5 min (bands at 320 k-points) on 16 vCPUs, summing to 7.0 min.", "BoltzTraP2, band interpolation and Boltzmann transport (78 atoms, 6 bands, 419 irreducible k-points): 3 s on 4 vCPUs (Intel Xeon).", "Together these used 1.9 vCPU-hours."]}}